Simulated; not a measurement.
{"formula": "Cs3SnGe2Br9", "space_group": "P-3m1", "property": "relaxed structure and formation energy", "method": {"name": "r²SCAN+rVV10", "program": "dft"}, "notes": ["A learned potential took the relaxation's first steps, and DFT finished it. No distortion of lower symmetry was looked for, except any that an order of spins or orbitals brings, so the crystal may be unstable against one.", "The values with spin–orbit coupling rest on a further run, with no atom moved. All the others leave it out.", "The hull is built from a list of measured and predicted phases of these elements, in the same method. Most of those were relaxed by a learned potential and then loosely by DFT, which in a few left the potential's cell as it was.", "A label such as Cs1 counts that element's sites, in the structure's order.", "Our list of phases has no other structure of this formula, so none was compared.", "With spin–orbit coupling a gap in r²SCAN+rVV10 is usually too narrow, so it needn't be nearer the real one than the gap without."], "caution": "Some of these results are doubtful; see the notes after them.", "values": {"formation_energy_eV_per_atom": -1.272, "energy_above_hull_meV_per_atom": 16, "cohesive_energy_eV_per_atom": 3.09, "band_gap_eV": 0.51, "gap_is_direct": true, "least_direct_gap_eV": 0.51, "density_g_per_cm3": 4.39, "volume_Å3_per_atom": 34.81, "magnetic_order": "none", "formation_energy_with_spin_orbit_eV_per_atom": -1.268, "band_gap_with_spin_orbit_eV": 0.29, "least_direct_gap_with_spin_orbit_eV": 0.29, "dimensions_of_bonding": 3, "is_polar": false, "nearest_neighbours_Å": {"Ge–Br": 2.74, "Sn–Br": 2.88, "Cs–Br": 3.92}, "neighbours": {"Cs1": "12 Br (6 at 3.94 and 6 at 3.95 Å) [CsBr₁₂ cuboctahedron]", "Cs2": "12 Br (3 at 3.92, 6 at 3.95 and 3 at 3.99 Å) [CsBr₁₂ cuboctahedron]", "Sn": "6 Br at 2.88 Å [SnBr₆ octahedron]", "Ge": "6 Br (3 at 2.74 and 3 at 2.76 Å) [GeBr₆ octahedron]", "Br1": "2 Ge at 2.76 Å (180° apart) and 4 Cs (2 at 3.92 and 2 at 3.95 Å)", "Br2": "1 Ge at 2.74 Å, 1 Sn at 2.88 Å (Ge–Br–Sn 179°) and 4 Cs (1 at 3.94, 2 at 3.95 and 1 at 3.99 Å)"}, "lowest_mixture_of_other_formulas": [{"formula": "Cs2SnBr6", "space_group": "Fm-3m", "share_of_atoms": 0.6, "formation_energy_eV_per_atom": -1.459, "structure_is_from": "the Materials Project"}, {"formula": "CsGeBr3", "space_group": "R3m", "share_of_atoms": 0.333, "formation_energy_eV_per_atom": -1.239, "structure_is_from": "the Materials Project"}, {"formula": "Ge", "share_of_atoms": 0.067}], "energy_above_that_mixture_meV_per_atom": 16}, "structure": {"cell": {"a": 7.894, "c": 9.674}, "sites": [["Cs", "1a", 0, 0, 0], ["Cs", "2d", "1/3", "2/3", 0.33], ["Sn", "1b", 0, 0, 0.5], ["Ge", "2d", "1/3", "2/3", 0.8399], ["Br", "3e", 0.5, 0, 0], ["Br", "6i", 0.1713, 0.8287, 0.673]], "relaxed_in": "r²SCAN+rVV10", "before_relaxation": {"source": "a calculated one from the Alexandria database", "space_group": "P-3m1", "cell": {"a": 8.052, "c": 9.87}, "sites": [["Cs", "1a", 0, 0, 0], ["Cs", "2d", "1/3", "2/3", 0.3288], ["Sn", "1b", 0, 0, 0.5], ["Ge", "2d", "1/3", "2/3", 0.8396], ["Br", "3e", 0.5, 0, 0], ["Br", "6i", 0.1713, 0.8287, 0.673]]}}, "notes_on_the_results": {"notes": ["With a gap as narrow as this crystal's, r²SCAN+rVV10 can put the wrong valley lowest, as it does in Ge.", "Through its 6 Br, Sn shares corners with 6 Ge. Through its 6 Br, Ge shares corners with 3 Sn and 3 Ge (Ge–Br–Ge 180°). That count leaves out Cs.", "The formation energy is relative to bcc Cs, grey Sn, diamond Ge and solid Br₂.", "No moments survive from a start with parallel spins.", "The band gap is direct, at A.", "At its size, the gap in r²SCAN+rVV10 is typically 20 to 40% too narrow, by our tests, and can be under half the real one."], "on_the_method": {"known_error": "On compounds with a large volume per atom in our tests, it missed measured formation enthalpies by 0.06 eV per atom and volumes by 1.7% on average. Its competing phases and elements may have used any of our builds. Put on one zero, their energies agreed within 0.13 meV per atom in nine of ten, but about one magnetic run in fifty ended in another state."}}, "run_times": {"relaxation_and_ground_state": ["The learned potential PET-MAD, first guess at the structure, which DFT may not use (15 atoms): 12 s on 4 vCPUs (AMD EPYC).", "r²SCAN+rVV10 single point, 3 runs (15 atoms): from 14 s (36 k-points) to 27 s (100 k-points) on 4 vCPUs (Intel Xeon), summing to 64 s.", "r²SCAN+rVV10 relaxation (15 atoms, 36 k-points, 6 steps): 15 s on 16 vCPUs (Intel Xeon).", "r²SCAN+rVV10 single point with band energies (15 atoms, 4×4×4 k-mesh, bands at 38 k-points): 16 s on 16 vCPUs (Intel Xeon).", "r²SCAN+rVV10 single point with band energies (15 atoms, 4×4×4 k-mesh, bands at 3 k-points): 20 s on 4 vCPUs (Intel Xeon).", "r²SCAN+rVV10+SOC single point with band energies, 2 runs (15 atoms, 36 k-points): 21 s (bands at 7 k-points) and 28 s (with a search for the band edges over many further k-points) on 16 vCPUs (Intel Xeon).", "Together these used 28 vCPU-minutes."]}}